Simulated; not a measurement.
{"formula": "Li2Ni2PtO6", "space_group": "C2/m", "property": "band gap", "method": {"name": "HSE06, without phonons or spin–orbit coupling, but for the values that name the coupling", "program": "dft", "known_error": "In our tests on 44 magnetic insulators of 3d metals, HSE06 missed the measured gap, mostly an edge of absorption, by 0.7 eV on average, and was usually too wide."}, "notes": ["Whether the gap is direct is judged in the zone of the magnetic cell, which is twice as large as the crystal's primitive cell and folds its bands.", "HSE06 can hold up moments and open a false gap in a compound that is really a metal, as many with one d electron or a mixed valence are.", "That is with the moments along c, and is only an estimate, since a magnet's band edges may be other states in the two methods.", "The remaining notes are on the crystal's structure and ground state.", "r²SCAN+U can choose the wrong magnetic order, or give one to a crystal that really has none."], "caution": "The crystal's structure or ground state is in some doubt; see the notes after the results.", "structure": {"cell": {"a": 5.216, "b": 8.655, "c": 5.115, "beta": 110.13}, "sites": [["Li", "4g", 0, 0.1885, 0], ["Ni", "4h", 0, 0.3366, 0.5], ["Pt", "2c", 0, 0, 0.5], ["O", "4i", 0.267, 0, 0.2979], ["O", "8j", 0.2169, 0.179, 0.7204]], "relaxed_in": "r²SCAN+U (U = 2.4 eV on Ni)", "starting_structure": "a calculated one from the Alexandria database"}, "values": {"band_gap_eV": 1.85, "gap_type": "indirect", "least_direct_gap_eV": 1.99, "band_gap_with_spin_orbit_eV": 1.84, "sizes_of_the_largest_moments_within_atomic_spheres_μB": {"Ni": 0.91, "O": 0.1}}, "ground_state": {"method": "r²SCAN+U", "program": "dft", "energy_above_hull_meV_per_atom": 47, "band_gap_eV": 0.3, "band_gap_with_spin_orbit_eV": 0.29, "magnetic_order": "antiferromagnetic"}, "notes_on_the_results": {"notes": ["The gap with spin–orbit coupling is HSE06's, less the 0.01 eV that the coupling takes from the gap in r²SCAN+U on this structure.", "The coupling changes the ground state's gap by at most a third, and on average narrows its direct gaps by under a third of the least one, so the bands are taken not to be inverted by it.", "The remaining notes are on the crystal's structure and ground state.", "In rougher runs, whose k-points may differ, another magnetic order lies only 0.8 meV per Ni above the one that is given, and has a gap in r²SCAN+U that is about 0.5 eV wider."]}, "run_times": {"this_property": ["HSE06 single point with band energies, 2 runs (22 atoms, 32 k-points, spin-polarised): 81 s (bands at 4 k-points) and 96 s (bands at 9 k-points) on 16 vCPUs (Intel Xeon)."]}}